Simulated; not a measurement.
{"material": "amorphous Si oxynitride with 51% N", "nominal_atomic_percent": {"N": 31.34, "O": 30.11, "Si": 38.56}, "how_its_cells_were_made": "The learned potential PET-MAD-S 1.6 cooled 6 melts of about 98 atoms (starting temperature 3900 to 4500 K) at 85 to 99 K/ps, with its pressure corrected to DFT's, to 45% of their starting temperature, and then to 300 K in a few ps. VASP, in r²SCAN+rVV10 without spin, then relaxed each glass's atoms and volume at 0 K. Springs kept the hot anions from pairing. So fast a quench leaves more disorder than a real glass has, and the composition may really crystallise or unmix.", "cell": "Number 6 of 6. One cell's values scatter about the glass's.", "atoms_in_the_cell": {"N": 30, "O": 29, "Si": 37}, "structure": {"method": "A learned potential's quench, last relaxed in r²SCAN+rVV10 by our DFT code.", "cubic_cell_side_angstrom": 10.592, "positions_angstrom": {"N": [[6.05, 5.17, 2.0], [3.23, 1.02, 0.99], [9.77, 7.79, 0.95], [7.85, 0.22, 9.53], [3.59, 7.33, 9.01], [10.03, 7.3, 6.51], [5.74, 3.5, 4.16], [1.61, 6.24, 0.23], [5.41, 6.33, 4.62], [5.93, 9.14, 4.5], [1.99, 0.58, 9.33], [7.36, 10.09, 6.9], [3.2, 6.34, 6.36], [5.5, 7.81, 7.02], [3.66, 3.72, 2.18], [3.61, 0.16, 5.37], [3.68, 2.24, 7.74], [2.4, 4.68, 8.7], [1.76, 8.67, 6.56], [1.41, 0.66, 6.71], [9.61, 1.97, 2.5], [8.77, 4.64, 2.0], [4.78, 5.05, 7.68], [4.94, 1.41, 3.17], [3.85, 9.94, 7.89], [7.45, 7.51, 2.38], [2.04, 8.72, 0.31], [4.33, 3.67, 10.35], [7.59, 1.21, 4.6], [8.34, 3.06, 10.25]], "O": [[1.3, 6.97, 4.51], [8.5, 3.46, 4.45], [5.77, 9.03, 9.5], [4.12, 6.38, 0.86], [8.26, 8.08, 8.42], [9.2, 9.91, 2.54], [3.99, 9.66, 2.64], [7.63, 7.72, 5.39], [3.44, 8.29, 4.59], [10.1, 1.67, 8.75], [10.15, 5.26, 4.56], [7.77, 5.78, 10.52], [5.91, 10.55, 1.08], [5.64, 1.62, 6.2], [7.87, 2.03, 7.52], [3.37, 2.79, 4.99], [7.6, 5.62, 4.08], [0.55, 0.27, 0.96], [10.15, 9.8, 5.47], [7.13, 2.36, 2.06], [8.76, 5.44, 8.25], [10.37, 4.66, 9.97], [10.17, 1.82, 5.28], [0.07, 7.35, 9.04], [1.7, 3.31, 0.31], [0.89, 0.36, 3.62], [9.64, 7.7, 3.74], [10.1, 9.84, 8.02], [5.11, 0.97, 9.51]], "Si": [[3.25, 5.98, 8.01], [4.31, 9.59, 4.25], [7.54, 5.93, 1.54], [10.34, 6.83, 4.86], [7.16, 1.13, 6.3], [8.53, 2.98, 1.47], [9.04, 2.01, 4.16], [8.48, 1.8, 9.05], [9.4, 6.92, 8.08], [8.31, 9.68, 8.29], [0.67, 0.69, 8.26], [6.68, 7.58, 4.02], [0.52, 7.58, 0.07], [8.78, 4.74, 9.75], [4.55, 0.37, 1.9], [2.42, 7.5, 5.49], [2.98, 7.24, 0.04], [0.5, 0.52, 5.21], [4.04, 1.76, 6.07], [1.98, 10.47, 0.32], [4.21, 2.94, 3.59], [0.09, 8.85, 6.67], [1.38, 4.72, 10.1], [3.97, 3.79, 8.57], [6.59, 8.78, 6.07], [6.2, 10.49, 10.09], [4.94, 6.26, 6.31], [4.69, 8.5, 8.37], [10.37, 0.43, 2.36], [3.17, 2.79, 0.78], [6.48, 2.05, 3.53], [6.08, 5.05, 3.73], [2.71, 10.05, 6.63], [8.92, 4.78, 3.69], [9.07, 8.28, 2.32], [3.69, 0.82, 8.73], [4.61, 4.83, 1.13]]}}, "density": {"method": "The volume that VASP's r²SCAN+rVV10 gave after the learned potential's quench.", "known_error": "It was 4% from the measured density (root mean square) in 45 oxide glasses and dense films.", "g_per_cm3": 2.69}, "thermal_conductivity": {"method": "Calculated by the harmonic theory of Allen and Feldman, in r²SCAN+rVV10 without spin, by our plane-wave PAW DFT code. That relaxed the cell's atoms again at its volume, to 0.003 eV/Å, and found its force constants by perturbation theory, at 500 eV and Γ. They were interpolated to 4×4×4 wavevectors, with the long-ranged forces of the Born charges. A mode's diffusivity sums its couplings to the others by the heat flux, and we gave that sum's delta function a Gaussian's standard deviation of 1.8 meV, which is four spacings of the lower half of the modes. The modes have Bose–Einstein statistics, and the structure is frozen at every temperature. Anharmonicity, the long free paths of sound waves, any electrons' heat and a film's interfaces are left out.", "known_error": "It usually reads low, and it failed its check on films. For about 55 bulk oxide glasses at room temperature, it gave a median 0.8 of the measured value, and 0.65 to 1.1 for eight in ten. About a quarter of those were measured as diffusivities, which we multiplied by our own heat capacities. For 19 oxide and nitride films the median was 0.8 too, but that range was 0.5 to 1.6, and it predicted the changes between one laboratory's films no better than assuming none. In–Zn and In–Ga–Zn oxides read 0.45 to 0.75, and no oxide of Hf or Zr could be checked. Other temperatures are nearly unchecked, and the cold values can be much lower still, as Si₃N₄'s was at 100 K.", "at_300_k_w_per_m_k": 1.04, "along_x_y_and_z_at_300_k_w_per_m_k": [0.987, 1.05, 1.07], "by_temperature_w_per_m_k": {"100 K": 0.404, "150 K": 0.628, "200 K": 0.801, "250 K": 0.933, "300 K": 1.04, "400 K": 1.18, "500 K": 1.26, "600 K": 1.32}}, "dielectric_response": {"method": "Perturbation theory in r²SCAN+rVV10 by our DFT code, on a shifted 2×2×2 mesh, with the ions' part from the harmonic modes at Γ. One soft mode can dominate that part in a cell.", "known_error": "These weren't themselves checked against measurements. In 356 oxide cells both constants were a median 2% above those of a method in VASP, whose static constant erred by about 25% against measured oxides. That one was 1.6 to 1.8 times too high for five of nine films with much La or Zr, and only 0.4 to 0.6 of the four highest measured constants, those of Nb₂O₅, SrTa₂O₆, LaLuO₃ and a bismuth borate.", "electronic_dielectric_constant": 3.08, "static_dielectric_constant": 6.05, "mean_born_charges_e": {"N": -2.18, "O": -1.82, "Si": 3.19}}, "run_times": ["r²SCAN+rVV10 relaxation, perturbation theory with a field and Allen–Feldman sums in our DFT code (96 atoms): 329 s on 16 vCPUs (AMD EPYC)."]}